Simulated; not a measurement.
{"material": "Ga(010) on NaTaO₃(001) (orthorhombic perovskite structure)", "family": "metal films on oxides and halides", "design": {"metal": "Ga(010)", "substrate": "NaTaO3(001)"}, "interface": "Ga(010) on NaTaO₃(001) (orthorhombic perovskite structure)", "metal_structure": "α-gallium", "model": "A clean film on a clean face, at 0 K. It is strained to a common cell with at least six of its atoms to a layer, and never to a smaller one or a multiple of that, even where the two lattices match, so it usually meets the face at many different sites. The work of adhesion is the work to part them, or twice the metal's surface energy if that is less. The contact angle follows from it by the Young–Dupré equation.", "method": "r²SCAN+rVV10 with PAW at 450 eV, in the DFT code. The learned potential PET-MAD searched for the face's reconstruction and the film's placing, and DFT relaxed the lowest that it found, with the ceramic's lower half held and the film's outer layers rigid. There is no dipole correction. Each material's crystal and surface energy, and an insulator's band edges, were calculated once beforehand, and aren't among this design's timed runs.", "check_against_measurements": {"summary": "The work of adhesion was compared with published wetting, mostly read at second hand (Harding 1970, Ogino 1973, Li 1992, Gladkikh 2015, and others). Nearly all is of liquid drops, whose works were divided by 0.78, the median ratio of the liquids' measured tensions to the calculated surface energies. On 46 pairs, changes were 0.73 J/m² off, against 0.84 for predicting none, but changes of substrate alone were no better than predicting none, and Fe, Co and Ni on silica came out about 1 J/m² too low. So the least change is supported only for a change of metal. A single contact angle, fitted to all pairs, does better, at 0.60. Pairs that reacted in the laboratory were left out, though some are allowed here, such as Ti on MgO. The angle was not scored, and the height and the barrier are unchecked. Three pairs that were found later, on Y₂O₃ and BaTiO₃, were missed by 0.4 to 0.6 J/m², and leave those figures nearly as they are. Only 16 of the listed crystals were compared, so the rest are unchecked, as are films of Sb, Bi and compounds.", "properties": {"work of adhesion": {"bar": "missed, with an error in a change of 0.73 J/m² where at most 0.45 was allowed, and 73% of signs right where 80% were needed", "least_change_taken_as_resolved": "0.8 J/m²"}}, "failed": {"a work of adhesion's change between two substrates": "an error in a change of 0.68 J/m², against a bar of 0.45 and 0.60 for predicting no change"}}, "warnings": ["A barrier below about 1 eV may be no barrier at all, since r²SCAN's Fermi level stops near its own conduction edge, which lies up to 0.8 eV below HSE06's.", "There is no Hubbard U, and no spin unless the metal is a magnet, so electrons that pass to the oxide's cations are poorly described."], "caution": "Some of these results are doubtful; see the notes after them.", "work_of_adhesion_J_per_m2": 0.86, "work_to_part_J_per_m2": 0.86, "work_to_part_before_sides_relax_J_per_m2": 1.39, "work_to_part_by_PET_MAD_J_per_m2": 0.76, "given_back_as_sides_relax_J_per_m2": {"film": 0.18, "ceramic": 0.35}, "contact_angle_degrees": 111, "metal_surface_energy_J_per_m2": 1.32, "ceramic_surface_energy_mean_of_both_faces_J_per_m2": 1.4, "first_layer_above_highest_ceramic_atom_angstrom": 1.8, "first_layer_to_nearest_ceramic_atom": {"Ga–O": {"least_angstrom": 1.93, "mean_angstrom": 2.64, "film_atoms": 12, "film_atoms_near_the_least": 6, "near_means_within_angstrom": 0.35}, "Ga–Na": {"least_angstrom": 2.99, "mean_angstrom": 3.48, "film_atoms": 12, "film_atoms_near_the_least": 4, "near_means_within_angstrom": 0.35}, "Ga–Ta": {"least_angstrom": 2.87, "mean_angstrom": 3.4, "film_atoms": 12, "film_atoms_near_the_least": 4, "near_means_within_angstrom": 0.35}}, "in_the_top_angstrom_of_a_cell_of_the_bare_face": "4 O and 2 Na", "area_angstrom2": 127.8, "film_principal_strains": [0.0578, 0.0055], "angle_as_laid_between_film_shortest_in_plane_bond_and_face_shortest_repeat_degrees": 0.3, "k_mesh": [3, 2, 1], "electron_barrier_with_HSE06_edges_eV": -0.04, "ceramic_HSE06_gap_on_its_mesh_eV": 4.28, "barrier_range_over_the_middle_atoms_eV": 0.88, "barrier_definition": "The bulk's HSE06 conduction edge, lined up on the electrostatic potential at the slab's middle atoms, less the slab's r²SCAN+rVV10 Fermi level. The range is the span of those atoms' line-ups. That span is between single sites of a thin, relaxed slab, and isn't the mean's error. In 173 test designs the innermost atoms alone moved the mean by at most about 0.25 eV.", "bulk_HSE06_and_r2SCAN_edges_seconds_on_16_CPUs": 293, "crystals": ["NaTaO₃ is indexed in Pnma, with a = 5.504 Å, b = 7.742 Å, c = 5.435 Å, as DFT relaxed it. It started from the Crystallography Open Database's entry 2310716, which PET-MAD relaxed first.", "Ga is indexed in Cmce, with a = 4.461 Å, b = 7.564 Å, c = 4.491 Å, as DFT relaxed it."], "structure_relaxed_by_PET_MAD": {"cell_angstrom": [[5.504, 7.742, 0.0], [-11.008, 7.742, 0.0], [0.0, 0.0, 32.003]], "elements": ["O", "O", "O", "O", "O", "O", "O", "O", "O", "Na", "Na", "Na", "Ta", "Ta", "Ta", "Ta", "Ta", "Ta", "Na", "Na", "Na", "O", "O", "O", "O", "O", "O", "O", "O", "O", "O", "O", "O", "O", "O", "O", "O", "O", "O", "Na", "Na", "Na", "Ta", "Ta", "Ta", "Ta", "Ta", "Ta", "Na", "Na", "Na", "O", "O", "O", "O", "O", "O", "O", "O", "O", "O", "O", "O", "O", "O", "O", "O", "O", "O", "Na", "Na", "Na", "Ta", "Ta", "Ta", "Ta", "Ta", "Ta", "Na", "Na", "Na", "O", "O", "O", "O", "O", "O", "O", "O", "O", "O", "O", "O", "O", "O", "O", "O", "O", "O", "Na", "Na", "Na", "Ta", "Ta", "Ta", "Ta", "Ta", "Ta", "Na", "Na", "Na", "O", "O", "O", "O", "O", "O", "O", "O", "O", "Ga", "Ga", "Ga", "Ga", "Ga", "Ga", "Ga", "Ga", "Ga", "Ga", "Ga", "Ga", "Ga", "Ga", "Ga", "Ga", "Ga", "Ga", "Ga", "Ga", "Ga", "Ga", "Ga", "Ga", "Ga", "Ga", "Ga", "Ga", "Ga", "Ga", "Ga", "Ga", "Ga", "Ga", "Ga", "Ga", "Ga", "Ga", "Ga", "Ga", "Ga", "Ga", "Ga", "Ga", "Ga", "Ga", "Ga", "Ga", "Ga", "Ga", "Ga", "Ga", "Ga", "Ga", "Ga", "Ga", "Ga", "Ga", "Ga", "Ga", "Ga", "Ga", "Ga", "Ga", "Ga", "Ga", "Ga", "Ga", "Ga", "Ga", "Ga", "Ga"], "positions_angstrom": [[-3.833, 11.549, 5.5], [1.671, 3.806, 5.5], [-3.833, 3.806, 5.5], [-3.833, 7.81, 5.5], [-9.337, 7.81, 5.5], [1.671, 7.81, 5.5], [-5.712, 13.551, 6.092], [-0.208, 5.808, 6.092], [-5.712, 5.808, 6.092], [-2.622, 9.679, 6.284], [-8.126, 9.679, 6.284], [-2.622, 1.936, 6.284], [-5.284, 7.708, 6.546], [-10.788, 7.708, 6.546], [0.219, 7.708, 6.546], [-5.284, 11.651, 6.546], [0.219, 3.908, 6.546], [-5.284, 3.908, 6.546], [-8.124, 5.808, 6.002], [2.884, 5.808, 6.002], [-2.62, 5.808, 6.002], [-0.23, 9.679, 6.453], [-5.733, 9.679, 6.453], [-0.23, 1.937, 6.453], [-1.692, 11.791, 7.518], [-7.195, 11.791, 7.518], [-1.692, 4.049, 7.518], [-7.195, 7.566, 7.518], [3.812, 7.566, 7.518], [-1.692, 7.566, 7.518], [-4.457, 11.825, 8.182], [1.047, 4.083, 8.182], [-4.457, 4.083, 8.182], [-9.961, 7.533, 8.182], [1.047, 7.533, 8.182], [-4.457, 7.533, 8.182], [-2.891, 9.679, 8.829], [-8.395, 9.679, 8.829], [2.613, 9.679, 8.829], [-5.512, 5.808, 9.321], [-5.512, 13.55, 9.321], [-0.009, 5.808, 9.321], [-2.607, 7.759, 9.145], [-8.111, 7.759, 9.145], [2.897, 7.759, 9.145], [-2.607, 11.598, 9.145], [-8.111, 11.598, 9.145], [-2.607, 3.856, 9.145], [-5.249, 9.679, 9.333], [0.255, 1.936, 9.333], [0.255, 9.679, 9.333], [-8.199, 5.807, 9.508], [2.808, 5.807, 9.508], [-2.695, 5.807, 9.508], [-1.162, 11.324, 10.346], [-6.666, 11.324, 10.346], [-1.162, 3.581, 10.346], [-1.162, 8.032, 10.346], [-6.666, 8.032, 10.346], [4.342, 8.032, 10.346], [-3.906, 11.405, 10.871], [1.604, 3.641, 10.875], [-3.914, 3.655, 10.858], [-3.908, 7.978, 10.854], [-9.402, 7.984, 10.866], [1.592, 7.932, 10.864], [-5.515, 13.563, 11.675], [-0.062, 5.788, 11.661], [-5.5, 5.812, 11.691], [-2.574, 9.684, 11.909], [-8.015, 9.692, 11.857], [-2.552, 1.912, 11.777], [-5.411, 7.773, 11.987], [-10.888, 7.763, 11.976], [0.061, 7.744, 11.96], [-5.392, 11.612, 12.006], [0.093, 3.848, 11.963], [-5.441, 3.857, 11.956], [-2.744, 13.536, 11.85], [2.768, 5.797, 11.776], [-2.777, 5.843, 11.801], [-0.114, 9.667, 12.283], [-5.637, 9.702, 12.325], [-0.182, 1.926, 12.309], [-1.728, 11.758, 13.012], [-7.235, 11.882, 13.063], [-1.786, 4.017, 12.959], [-7.224, 7.588, 12.967], [3.776, 7.514, 13.05], [-1.758, 7.579, 13.023], [-4.451, 11.792, 13.678], [0.925, 4.034, 13.677], [-4.582, 4.037, 13.707], [-10.003, 7.586, 13.677], [0.922, 7.515, 13.671], [-4.469, 7.595, 13.67], [-2.88, 9.689, 14.589], [-8.445, 9.72, 14.384], [2.365, 9.622, 14.509], [-5.467, 5.891, 15.034], [-5.407, 13.568, 15.01], [-0.039, 5.71, 15.107], [-2.692, 7.723, 14.639], [-8.163, 7.781, 14.58], [2.709, 7.678, 14.521], [-2.631, 11.666, 14.66], [-8.262, 11.662, 14.599], [-2.777, 3.87, 14.475], [-5.395, 9.784, 14.843], [0.001, 1.856, 14.8], [-0.03, 9.673, 14.728], [-2.772, 13.597, 14.846], [2.367, 5.804, 15.001], [-2.912, 5.761, 14.933], [-1.092, 11.588, 15.8], [-6.831, 11.608, 15.841], [-1.499, 3.562, 15.821], [-1.098, 7.789, 15.728], [-6.659, 7.984, 15.732], [3.938, 7.724, 15.959], [-3.805, 15.767, 17.258], [-0.998, 19.702, 17.695], [-7.009, 18.888, 17.713], [-4.28, 22.744, 18.673], [-12.024, 19.499, 17.737], [-9.362, 23.516, 17.362], [-4.323, 18.583, 17.307], [-1.817, 22.598, 17.777], [-9.359, 19.34, 18.708], [-6.596, 23.327, 17.63], [-12.104, 23.479, 17.666], [-9.364, 27.381, 17.329], [-5.075, 13.855, 18.922], [-2.512, 17.556, 18.947], [-8.156, 17.032, 19.433], [-5.804, 20.58, 19.111], [-13.687, 17.742, 18.82], [-10.587, 21.643, 18.789], [-5.635, 16.652, 18.828], [-3.174, 20.258, 18.91], [-11.075, 17.409, 19.248], [-8.012, 22.155, 19.425], [-13.443, 21.522, 18.836], [-10.77, 25.466, 18.85], [-5.59, 16.852, 21.297], [-2.838, 20.724, 21.297], [-9.26, 19.433, 21.297], [-6.508, 23.304, 21.297], [-12.929, 22.014, 21.297], [-10.177, 25.885, 21.297], [-2.848, 16.839, 21.297], [-0.096, 20.711, 21.297], [-6.517, 19.42, 21.297], [-3.765, 23.291, 21.297], [-10.186, 22.001, 21.297], [-7.434, 25.872, 21.297], [-6.966, 14.917, 22.721], [-4.214, 18.788, 22.721], [-10.635, 17.498, 22.721], [-7.884, 21.369, 22.721], [-14.305, 20.078, 22.721], [-11.553, 23.95, 22.721], [-4.224, 14.904, 22.721], [-1.472, 18.775, 22.721], [-7.893, 17.485, 22.721], [-5.141, 21.356, 22.721], [-11.562, 20.065, 22.721], [-8.81, 23.937, 22.721], [-3.756, 15.562, 25.078], [-1.004, 19.433, 25.078], [-7.425, 18.143, 25.078], [-4.673, 22.014, 25.078], [-11.094, 20.724, 25.078], [-8.342, 24.595, 25.078], [-4.682, 18.13, 25.078], [-1.93, 22.001, 25.078], [-8.351, 20.711, 25.078], [-5.6, 24.582, 25.078], [-12.021, 23.291, 25.078], [-9.269, 27.163, 25.078], [-5.132, 13.626, 26.503], [-2.38, 17.498, 26.503], [-8.801, 16.207, 26.503], [-6.049, 20.078, 26.503], [-12.47, 18.788, 26.503], [-9.718, 22.659, 26.503], [-6.058, 16.194, 26.503], [-3.306, 20.065, 26.503], [-9.727, 18.775, 26.503], [-6.976, 22.646, 26.503], [-13.397, 21.356, 26.503], [-10.645, 25.227, 26.503]]}, "structure_relaxed_by_DFT": {"cell_angstrom": [[5.504, 7.742, 0.0], [-11.008, 7.742, 0.0], [0.0, 0.0, 32.003]], "elements": ["O", "O", "O", "O", "O", "O", "O", "O", "O", "Na", "Na", "Na", "Ta", "Ta", "Ta", "Ta", "Ta", "Ta", "Na", "Na", "Na", "O", "O", "O", "O", "O", "O", "O", "O", "O", "O", "O", "O", "O", "O", "O", "O", "O", "O", "Na", "Na", "Na", "Ta", "Ta", "Ta", "Ta", "Ta", "Ta", "Na", "Na", "Na", "O", "O", "O", "O", "O", "O", "O", "O", "O", "O", "O", "O", "O", "O", "O", "O", "O", "O", "Na", "Na", "Na", "Ta", "Ta", "Ta", "Ta", "Ta", "Ta", "Na", "Na", "Na", "O", "O", "O", "O", "O", "O", "O", "O", "O", "O", "O", "O", "O", "O", "O", "O", "O", "O", "Na", "Na", "Na", "Ta", "Ta", "Ta", "Ta", "Ta", "Ta", "Na", "Na", "Na", "O", "O", "O", "O", "O", "O", "O", "O", "O", "Ga", "Ga", "Ga", "Ga", "Ga", "Ga", "Ga", "Ga", "Ga", "Ga", "Ga", "Ga", "Ga", "Ga", "Ga", "Ga", "Ga", "Ga", "Ga", "Ga", "Ga", "Ga", "Ga", "Ga", "Ga", "Ga", "Ga", "Ga", "Ga", "Ga", "Ga", "Ga", "Ga", "Ga", "Ga", "Ga", "Ga", "Ga", "Ga", "Ga", "Ga", "Ga", "Ga", "Ga", "Ga", "Ga", "Ga", "Ga", "Ga", "Ga", "Ga", "Ga", "Ga", "Ga", "Ga", "Ga", "Ga", "Ga", "Ga", "Ga", "Ga", "Ga", "Ga", "Ga", "Ga", "Ga", "Ga", "Ga", "Ga", "Ga", "Ga", "Ga"], "positions_angstrom": [[-3.833, 11.549, 5.5], [1.671, 3.806, 5.5], [-3.833, 3.806, 5.5], [-3.833, 7.81, 5.5], [-9.337, 7.81, 5.5], [1.671, 7.81, 5.5], [-5.712, 13.551, 6.092], [-0.208, 5.808, 6.092], [-5.712, 5.808, 6.092], [-2.622, 9.679, 6.284], [-8.126, 9.679, 6.284], [-2.622, 1.936, 6.284], [-5.284, 7.708, 6.546], [-10.788, 7.708, 6.546], [0.219, 7.708, 6.546], [-5.284, 11.651, 6.546], [0.219, 3.908, 6.546], [-5.284, 3.908, 6.546], [-8.124, 5.808, 6.002], [2.884, 5.808, 6.002], [-2.62, 5.808, 6.002], [-0.23, 9.679, 6.453], [-5.733, 9.679, 6.453], [-0.23, 1.937, 6.453], [-1.692, 11.791, 7.518], [-7.195, 11.791, 7.518], [-1.692, 4.049, 7.518], [-7.195, 7.566, 7.518], [3.812, 7.566, 7.518], [-1.692, 7.566, 7.518], [-4.457, 11.825, 8.182], [1.047, 4.083, 8.182], [-4.457, 4.083, 8.182], [-9.961, 7.533, 8.182], [1.047, 7.533, 8.182], [-4.457, 7.533, 8.182], [-2.891, 9.679, 8.829], [-8.395, 9.679, 8.829], [2.613, 9.679, 8.829], [-5.512, 5.808, 9.321], [-5.512, 13.55, 9.321], [-0.009, 5.808, 9.321], [-2.607, 7.759, 9.145], [-8.111, 7.759, 9.145], [2.897, 7.759, 9.145], [-2.607, 11.598, 9.145], [-8.111, 11.598, 9.145], [-2.607, 3.856, 9.145], [-5.249, 9.679, 9.333], [0.255, 1.936, 9.333], [0.255, 9.679, 9.333], [-8.199, 5.807, 9.508], [2.808, 5.807, 9.508], [-2.695, 5.807, 9.508], [-1.162, 11.324, 10.346], [-6.666, 11.324, 10.346], [-1.162, 3.581, 10.346], [-1.162, 8.032, 10.346], [-6.666, 8.032, 10.346], [4.342, 8.032, 10.346], [-3.908, 11.403, 10.83], [1.606, 3.626, 10.832], [-3.909, 3.63, 10.822], [-3.903, 7.986, 10.813], [-9.401, 8.002, 10.827], [1.595, 7.94, 10.834], [-5.485, 13.57, 11.637], [-0.025, 5.786, 11.621], [-5.448, 5.804, 11.642], [-2.558, 9.686, 11.919], [-7.986, 9.698, 11.858], [-2.539, 1.918, 11.784], [-5.384, 7.758, 12.002], [-10.867, 7.758, 11.975], [0.075, 7.738, 11.983], [-5.381, 11.616, 12.022], [0.119, 3.856, 11.968], [-5.421, 3.861, 11.978], [-2.74, 13.521, 11.857], [2.765, 5.805, 11.795], [-2.781, 5.845, 11.813], [-0.094, 9.662, 12.284], [-5.597, 9.697, 12.314], [-0.156, 1.93, 12.297], [-1.688, 11.774, 12.972], [-7.189, 11.888, 13.015], [-1.754, 4.033, 12.934], [-7.182, 7.548, 12.91], [3.802, 7.53, 13.017], [-1.714, 7.547, 12.99], [-4.399, 11.816, 13.637], [1.0, 4.068, 13.623], [-4.51, 4.045, 13.666], [-9.949, 7.569, 13.63], [0.986, 7.505, 13.644], [-4.41, 7.556, 13.626], [-2.822, 9.683, 14.54], [-8.364, 9.719, 14.3], [2.416, 9.627, 14.543], [-5.367, 5.897, 15.098], [-5.286, 13.604, 15.05], [0.06, 5.684, 15.197], [-2.614, 7.723, 14.651], [-8.086, 7.793, 14.56], [2.79, 7.69, 14.532], [-2.562, 11.674, 14.666], [-8.182, 11.666, 14.609], [-2.689, 3.877, 14.49], [-5.29, 9.806, 14.878], [0.111, 1.838, 14.778], [0.054, 9.673, 14.772], [-2.719, 13.599, 14.837], [2.442, 5.809, 15.0], [-2.854, 5.753, 14.95], [-1.018, 11.572, 15.751], [-6.722, 11.605, 15.777], [-1.303, 3.568, 15.709], [-1.05, 7.781, 15.707], [-6.569, 7.989, 15.65], [4.108, 7.723, 15.868], [-3.706, 15.838, 17.187], [-0.84, 19.798, 17.642], [-6.869, 18.909, 17.628], [-4.167, 22.774, 18.494], [-11.992, 19.438, 17.719], [-9.329, 23.45, 17.338], [-4.152, 18.607, 17.174], [-1.716, 22.612, 17.718], [-9.254, 19.356, 18.507], [-6.581, 23.258, 17.671], [-12.054, 23.524, 17.604], [-9.271, 27.332, 17.297], [-4.96, 13.99, 18.861], [-2.381, 17.653, 18.884], [-8.05, 17.086, 19.405], [-5.661, 20.637, 18.999], [-13.589, 17.63, 18.73], [-10.652, 21.591, 18.672], [-5.532, 16.725, 18.702], [-3.055, 20.264, 18.804], [-10.939, 17.4, 19.232], [-8.049, 21.876, 19.39], [-13.383, 21.519, 18.728], [-10.683, 25.462, 18.755], [-5.566, 16.857, 21.187], [-2.814, 20.728, 21.187], [-9.235, 19.438, 21.187], [-6.483, 23.309, 21.187], [-12.904, 22.019, 21.187], [-10.152, 25.89, 21.187], [-2.823, 16.844, 21.187], [-0.071, 20.715, 21.187], [-6.492, 19.425, 21.187], [-3.741, 23.296, 21.187], [-10.162, 22.006, 21.187], [-7.41, 25.877, 21.187], [-6.942, 14.922, 22.611], [-4.19, 18.793, 22.611], [-10.611, 17.502, 22.611], [-7.859, 21.374, 22.611], [-14.28, 20.083, 22.611], [-11.528, 23.954, 22.611], [-4.199, 14.908, 22.611], [-1.447, 18.78, 22.611], [-7.868, 17.489, 22.611], [-5.116, 21.361, 22.611], [-11.538, 20.07, 22.611], [-8.786, 23.941, 22.611], [-3.731, 15.567, 24.968], [-0.979, 19.438, 24.968], [-7.4, 18.148, 24.968], [-4.649, 22.019, 24.968], [-11.07, 20.728, 24.968], [-8.318, 24.6, 24.968], [-4.658, 18.134, 24.968], [-1.906, 22.006, 24.968], [-8.327, 20.715, 24.968], [-5.575, 24.587, 24.968], [-11.996, 23.296, 24.968], [-9.244, 27.167, 24.968], [-5.107, 13.631, 26.393], [-2.355, 17.502, 26.393], [-8.776, 16.212, 26.393], [-6.025, 20.083, 26.393], [-12.446, 18.793, 26.393], [-9.694, 22.664, 26.393], [-6.034, 16.199, 26.393], [-3.282, 20.07, 26.393], [-9.703, 18.78, 26.393], [-6.951, 22.651, 26.393], [-13.372, 21.361, 26.393], [-10.62, 25.232, 26.393]]}, "notes_on_the_results": {"known_limit": "The work to part is the strained film's, while the metal's surface energy is the unstrained one. The contact angle, the cap on the work of adhesion and any interface energy therefore mix the two, and may be biased where the strain changes the film's area by over 5%, as it does in this cell. The size of that bias wasn't calculated. The size of a negative barrier is unsure. Such a value says only that this method finds no barrier, with r²SCAN+rVV10's Fermi level above even HSE06's bulk conduction edge. Electrons can then enter the ceramic and bend its bands over 1 to 3 nm, so the value depends on the depth at which it's read, which here is the middle of a thin slab. On TiO₂ and titanates, and less so on NaTaO₃ and WO₃, a negative value may come more from the line-up than from bending, as it depends on which atoms place the edge. Which atoms place the edge correctly wasn't established.", "warnings": ["The first layer's atoms have moved sideways against one another by 1.0 Å in rms, so that layer has turned or rearranged under the rest of the film, and the results are for that structure. In PET-MAD this placing takes 0.76 J/m² to part, against a median of 0.68 for all 16.", "The ceramic's top, from which the height is taken, is at its highest O, and 0.22 Å above the bare face's. Of the atoms in its outer 1 Å, 2 of 12 O have risen by 0.13 to 0.22 Å, 4 of 12 O have sunk by 0.16 to 0.40 Å and 1 of 6 Na has sunk by 0.11 Å. The rest have kept their heights within 0.1 Å.", "Ga(010) is a costly face of α-Ga (1.32 J/m², against 0.75 for (100) by the same method), so it overstates how strongly gallium can hold."]}, "run_times": ["search of a film's placings with PET-MAD (192 atoms): 426 s on 16 vCPUs (AMD EPYC).", "r²SCAN+rVV10 relaxation of a slab, 6 runs (72 to 192 atoms): 63 to 1,150 s each on 16 vCPUs (AMD EPYC, Intel Xeon).", "r²SCAN+rVV10 levels of a slab (192 atoms): 139 s on 16 vCPUs (AMD EPYC)."]}